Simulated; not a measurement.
{"material": "amorphous Si₇₁P₁₉Sr₁₀ oxide", "family": "silicate glasses and oxynitrides", "design": {"base": "Si", "second": "P", "second_percent": 19, "third": "Sr", "third_percent": 10, "fourth": null, "fourth_percent": 0, "nitrogen": 0}, "nominal_atomic_percent": {"O": 66.61, "P": 6.34, "Si": 23.71, "Sr": 3.34}, "method": "One cell of this glass, which learned potentials quenched from the melt and DFT then relaxed. One cell's values scatter about the glass's. Springs kept the hot anions from pairing. So fast a quench leaves more disorder than a real glass has, and the composition may really crystallise or unmix. VASP then calculated the cells in r²SCAN+rVV10 at one k-point, without spin. A cell counts as relaxed if no force is over 0.15 eV/Å. A learned potential proposes how the ions follow a strain or a field, and directions in which it slides are pinned. That can leave one cell's modulus a fifth too high. The moduli are Voigt's averages, an upper bound. Neighbours are counted within 1.32 times the cation's usual distance to its three nearest anions, and their means are over the cations. The mean bond length averages each kind of bond's median. The formation energy is from the elements' crystals and molecules, whose runs had their own cutoff and k-meshes, with no correction. The electrons' responses are plain r²SCAN's. The spectrum is of independent electrons on a finer mesh, with the empty bands raised by HSE06's shift. Tauc's line is fitted where α is 30,000 to 200,000 per cm, and no gap is given where it ends well below the cells' lowest transitions. The index is at 633 nm, from ε∞ in a finite field, with that spectrum's dispersion.", "check_against_measurements": {"summary": "Against measurements on dense films and bulk glasses of oxides and oxynitrides, this method's mean error, and its root-mean-square error in a change, were: density 1% low and 5% (45 cases); Young's modulus 18% low and 21% (29 cases); index 1% high and 3% (34 cases); dielectric constant κ 3% low and 37% (76 cases); Tauc gap 13% low and 23% (31 cases, and 1 with no value). Over amorphous materials of all sorts, they were 1% high and 2% for 50 bond lengths, and 1% high and 13% for 53 coordination numbers. No formation energy or thermal conductivity was compared.", "properties": {"density": {"bar": "met", "least_change_taken_as_resolved": "12%"}, "Young's modulus": {"bar": "missed, with an error in a change of 21% (23% among films), against a bar of 11% and 64% for predicting no change", "least_change_taken_as_resolved": "26%"}, "refractive index": {"bar": "missed, with an error in a change of 4.1% among films, against a bar of 3.5% and 19% for predicting no change", "least_change_taken_as_resolved": "7%"}, "dielectric constant κ": {"bar": "missed, with an error in a change of 37% (45% among films), against a bar of 15% and 90% for predicting no change", "least_change_taken_as_resolved": "57%"}, "Tauc gap": {"bar": "missed, with an error in a change of 23%, against a bar of 9% and 39% for predicting no change", "least_change_taken_as_resolved": "26%"}, "mean bond length": {"bar": "missed, with an error in a change of 2.7% among films, against a bar of 2% and 22% for predicting no change", "least_change_taken_as_resolved": "4%"}, "mean coordination number": {"bar": "missed, with an error in a change of 13% (15% among films), against a bar of 10% and 69% for predicting no change", "least_change_taken_as_resolved": "17%"}}}, "atoms_in_the_cell": {"O": 65, "P": 6, "Si": 23, "Sr": 4}, "density_g_per_cm3": 2.652, "youngs_modulus_gpa": 45.017, "mean_coordination": 4.394, "mean_bond_length_angstrom": 1.806, "formation_energy_ev_per_atom": -2.894, "static_dielectric_constant": 5.024, "refractive_index": 1.523, "tauc_gap_ev": 7.269, "bulk_modulus_gpa": 24.631, "shear_modulus_gpa": 18.829, "electronic_dielectric_constant": 2.294, "hse06_gap_between_levels_at_gamma_ev": 5.78, "failures": [], "structure_from_the_learned_potential": {"cubic_cell_side_angstrom": 11.172, "positions_angstrom": {"O": [[2.71, 2.503, 5.299], [8.734, 4.625, 2.257], [6.859, 4.539, 5.681], [5.279, 2.239, 2.993], [9.339, 3.976, 5.754], [0.349, 3.889, 8.036], [0.481, 0.404, 2.619], [0.324, 6.501, 7.366], [9.585, 0.461, 11.006], [6.099, 8.724, 3.503], [6.633, 0.051, 3.411], [1.464, 7.768, 0.144], [3.849, 6.18, 2.038], [6.173, 1.513, 5.453], [8.453, 7.123, 1.573], [6.22, 0.618, 7.854], [7.576, 2.788, 7.221], [7.267, 2.737, 1.112], [5.689, 6.826, 5.312], [8.941, 2.388, 9.512], [9.839, 2.311, 2.019], [1.701, 1.664, 7.643], [4.826, 9.578, 10.419], [3.928, 8.814, 5.251], [5.312, 0.981, 0.749], [10.924, 5.853, 10.464], [5.618, 2.273, 9.56], [4.609, 4.821, 9.229], [11.083, 7.979, 5.091], [8.7, 9.908, 4.305], [7.756, 2.523, 3.62], [2.622, 5.1, 7.694], [1.079, 10.272, 0.69], [1.439, 5.426, 1.318], [10.865, 9.157, 9.921], [7.696, 6.682, 10.383], [1.712, 9.113, 6.649], [2.549, 10.131, 2.724], [0.25, 1.951, 9.894], [8.376, 9.463, 9.135], [6.17, 6.265, 1.029], [8.13, 5.1, 7.762], [2.494, 3.363, 9.494], [0.239, 9.077, 2.733], [2.248, 9.727, 9.636], [7.985, 6.375, 4.073], [6.459, 9.514, 5.684], [2.615, 4.458, 3.501], [2.473, 5.778, 10.111], [4.275, 2.172, 7.364], [1.781, 7.012, 3.416], [10.927, 10.499, 5.639], [8.43, 0.376, 6.317], [10.429, 6.571, 3.04], [1.126, 4.611, 5.613], [4.051, 9.327, 7.802], [5.84, 5.046, 3.327], [4.99, 3.892, 1.062], [0.657, 2.791, 3.694], [10.295, 8.971, 7.494], [10.165, 0.288, 8.602], [3.207, 0.058, 6.14], [9.85, 1.164, 4.311], [6.845, 8.695, 0.654], [3.974, 0.425, 9.03]], "P": [[5.01, 1.434, 8.52], [1.155, 10.243, 2.233], [7.289, 7.272, 0.527], [9.941, 1.324, 9.833], [3.141, 4.781, 9.133], [8.141, 4.154, 6.577]], "Si": [[5.622, 2.388, 1.38], [10.811, 1.695, 3.152], [6.446, 1.623, 3.886], [3.817, 9.941, 9.294], [1.003, 5.126, 7.154], [3.205, 9.639, 6.461], [7.183, 1.313, 6.698], [0.312, 7.648, 3.587], [1.15, 2.71, 8.77], [5.451, 8.379, 5.032], [1.755, 3.59, 4.562], [7.094, 9.88, 4.203], [8.919, 6.135, 2.766], [0.163, 9.04, 6.27], [9.852, 9.855, 8.824], [6.609, 5.692, 4.591], [9.503, 11.059, 5.187], [8.419, 3.049, 2.235], [2.375, 5.757, 2.573], [5.184, 5.3, 1.869], [1.149, 6.159, 11.055], [2.918, 1.578, 6.588], [1.118, 9.178, 10.635]], "Sr": [[4.717, 9.897, 1.602], [7.019, 4.218, 9.781], [7.137, 10.861, 10.53], [9.606, 6.802, 8.779]]}}, "structure_relaxed_by_dft": {"cubic_cell_side_angstrom": 11.164, "positions_angstrom": {"O": [[2.706, 2.514, 5.3], [8.723, 4.625, 2.248], [6.884, 4.534, 5.678], [5.263, 2.223, 3.0], [9.365, 3.994, 5.78], [0.334, 3.907, 8.007], [0.477, 0.406, 2.612], [0.325, 6.531, 7.346], [9.616, 0.439, 11.016], [6.104, 8.711, 3.5], [6.659, 0.051, 3.403], [1.462, 7.763, 0.156], [3.857, 6.191, 2.024], [6.162, 1.488, 5.454], [8.457, 7.123, 1.558], [6.219, 0.629, 7.868], [7.592, 2.774, 7.195], [7.245, 2.733, 1.123], [5.694, 6.821, 5.321], [8.864, 2.314, 9.523], [9.824, 2.302, 2.013], [1.691, 1.668, 7.644], [4.826, 9.563, 10.415], [3.93, 8.82, 5.237], [5.296, 0.965, 0.75], [10.911, 5.845, 10.445], [5.599, 2.29, 9.564], [4.589, 4.813, 9.215], [11.083, 7.972, 5.077], [8.713, 9.884, 4.299], [7.746, 2.533, 3.628], [2.604, 5.098, 7.687], [1.096, 10.264, 0.695], [1.447, 5.41, 1.303], [10.867, 9.149, 9.91], [7.692, 6.69, 10.371], [1.717, 9.097, 6.653], [2.542, 10.132, 2.74], [0.207, 1.985, 9.877], [8.367, 9.446, 9.14], [6.197, 6.225, 1.026], [8.124, 5.081, 7.774], [2.46, 3.383, 9.491], [0.237, 9.081, 2.725], [2.251, 9.721, 9.625], [7.982, 6.376, 4.063], [6.469, 9.507, 5.684], [2.623, 4.458, 3.486], [2.47, 5.796, 10.092], [4.271, 2.171, 7.367], [1.792, 7.021, 3.392], [10.934, 10.484, 5.64], [8.425, 0.35, 6.318], [10.432, 6.567, 3.023], [1.127, 4.632, 5.59], [4.06, 9.327, 7.792], [5.829, 5.035, 3.335], [4.968, 3.883, 1.069], [0.654, 2.794, 3.688], [10.276, 8.967, 7.485], [10.162, 0.283, 8.604], [3.196, 0.062, 6.131], [9.844, 1.16, 4.312], [6.821, 8.675, 0.669], [3.98, 0.426, 9.028]], "P": [[5.007, 1.442, 8.526], [1.156, 10.246, 2.235], [7.286, 7.264, 0.526], [9.919, 1.305, 9.835], [3.122, 4.789, 9.123], [8.152, 4.148, 6.583]], "Si": [[5.598, 2.377, 1.383], [10.801, 1.696, 3.149], [6.443, 1.618, 3.887], [3.822, 9.934, 9.287], [0.992, 5.145, 7.128], [3.206, 9.633, 6.454], [7.182, 1.298, 6.695], [0.319, 7.649, 3.571], [1.122, 2.726, 8.754], [5.454, 8.374, 5.032], [1.756, 3.598, 4.549], [7.105, 9.868, 4.196], [8.919, 6.135, 2.755], [0.167, 9.015, 6.272], [9.844, 9.841, 8.822], [6.609, 5.686, 4.591], [9.508, 11.041, 5.185], [8.408, 3.048, 2.236], [2.382, 5.756, 2.556], [5.185, 5.292, 1.871], [1.145, 6.157, 11.041], [2.911, 1.583, 6.585], [1.124, 9.172, 10.63]], "Sr": [[4.698, 9.876, 1.602], [6.998, 4.233, 9.788], [7.138, 10.851, 10.537], [9.585, 6.807, 8.765]]}}, "run_times": ["melt and quench on the learned potential PET-MAD-S 1.6 (with VASP's single points, to correct its pressure), 6 runs (96 to 99 atoms): 5,105 to 5,728 s each on 4 vCPUs (AMD EPYC).", "r²SCAN+rVV10 relaxation in VASP, 6 runs (96 to 99 atoms): 300 to 1,706 s each on 16 vCPUs (AMD EPYC, Intel Xeon).", "r²SCAN response to a field in VASP, 4 runs (96 to 99 atoms): 1,014 to 1,768 s each on 16 vCPUs (AMD EPYC, Intel Xeon).", "r²SCAN response to a field in VASP (again, by damped steps, as the Born charges had missed their sum rule), 2 runs (96 to 99 atoms): 2,434 to 2,601 s each on 16 vCPUs (AMD EPYC).", "r²SCAN+rVV10 force constants in VASP, 4 runs (96 to 99 atoms): 698 to 937 s each on 16 vCPUs (AMD EPYC, Intel Xeon).", "r²SCAN+rVV10 elastic constants in VASP, 6 runs (96 to 99 atoms): 814 to 1,401 s each on 16 vCPUs (AMD EPYC, Intel Xeon).", "HSE06 levels in VASP, 4 runs (96 to 99 atoms): 131 to 195 s each on 16 vCPUs (AMD EPYC, Intel Xeon).", "r²SCAN optical spectrum in VASP, 4 runs (96 to 99 atoms): 358 to 763 s each on 16 vCPUs (AMD EPYC, Intel Xeon)."]}